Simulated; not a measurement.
{"formula": "C7H7ClCoN2O4", "space_group": "C2/c", "property": "orbital make-up of the electronic states", "method": {"name": "r²SCAN+rVV10, with Löwdin's projections of the states", "program": "our DFT code", "known_error": "In our tests on 61 crystals, our DFT code and VASP agreed within 0.05 eV on a centre and 1 point on a share nine times in ten, but another choice of orbitals often changes a share by 10 to 60% of itself, and typically moves a centre by 0.1 eV, or by 0.3 for an early metal's d and 0.7 for a metal's p."}, "notes": ["Our DFT code projects the states on free atoms' orbitals, made orthogonal by Löwdin's method, and our own script averages over energy, so counts and shares are approximate.", "A shell's centre is the mean energy of the middle 80% of its filled states, over all its element's atoms, and its marks are the means around their 10% and 90% points. Its count includes its share of the bonds, so a formally empty shell has one too.", "Energies are from the valence-band top, and states are counted down to −12 eV. A shell may have gaps between its marks, so its centre is a mean and needn't be a level. Weight in a distant band can pull a mark far out, and the centre too.", "The shares of the highest filled and the lowest empty state are means over any states that are degenerate with them. Those within 0.3 eV can differ, since a flatter band nearby can outweigh that state.", "The rest of the states lies in shells that aren't named, such as most elements' outer s, or in no orbital, as between the atoms. Most metals' empty p shells aren't projected on, so their neighbours' counts and shares take in part of that weight.", "The remaining notes are on the crystal's structure and ground state.", "Without a U, the gap in r²SCAN+rVV10 of a compound with moments on an open d shell can be several times too narrow.", "r²SCAN+rVV10 can choose the wrong magnetic order, or give one to a crystal that really has none."], "caution": "Some of these results are doubtful; see the notes after them.", "structure": {"cell": {"a": 7.548, "b": 16.246, "c": 7.995, "beta": 115.07}, "sites": [["Co", "4a", 0, 0, 0], ["C", "4e", 0, 0.3761, 0.25], ["C", "8f", 0.0098, 0.2468, 0.3387], ["C", "8f", 0.0475, 0.3576, 0.5707], ["C", "8f", 0.2256, 0.4146, 0.6538], ["O", "8f", 0.1779, 0.0741, 0.4377], ["O", "8f", 0.2444, 0.057, 0.1901], ["N", "8f", 0.0156, 0.328, 0.39], ["H", "4e", 0, 0.4424, 0.25], ["H", "8f", 0.0212, 0.1972, 0.4324], ["H", "8f", 0.0827, 0.3897, 0.9353], ["H", "8f", 0.073, 0.304, 0.6599], ["Cl", "4e", 0, 0.8983, 0.25]], "relaxed_in": "r²SCAN+rVV10", "starting_structure": "a measured one from the Crystallography Open Database"}, "values": {"filled_shells": {"Co 3d": {"electrons_per_atom": 7.2, "centre_eV": -1.97, "lower_mark_eV": -4.6, "upper_mark_eV": -0.1}, "C 2p": {"electrons_per_atom": 2.4, "centre_eV": -6.91, "lower_mark_eV": -10.4, "upper_mark_eV": -2.6}, "O 2p": {"electrons_per_atom": 4.7, "centre_eV": -4.89, "lower_mark_eV": -9.0, "upper_mark_eV": -2.1}, "N 2p": {"electrons_per_atom": 2.7, "centre_eV": -6.93, "lower_mark_eV": -10.3, "upper_mark_eV": -3.2}, "H 1s": {"electrons_per_atom": 0.6, "centre_eV": -7.46, "lower_mark_eV": -10.4, "upper_mark_eV": -5.0}, "Cl 3p": {"electrons_per_atom": 5.7, "centre_eV": -2.37, "lower_mark_eV": -3.7, "upper_mark_eV": -1.4}}, "shares_within_0.3_eV_of_the_valence_band_top_percent": {"Co 3d": 88, "O 2p": 6, "Cl 3p": 4, "C 2p": 1, "the rest": 1}, "shares_within_0.3_eV_of_the_conduction_band_bottom_percent": {"Co 3d": 91, "O 2p": 4, "C 2p": 3, "Cl 3p": 1, "the rest": 1}, "shares_of_the_highest_filled_state_percent": {"Co 3d": 86, "Cl 3p": 6, "O 2p": 6, "C 2p": 1, "the rest": 1}, "shares_of_the_lowest_empty_state_percent": {"Co 3d": 89, "C 2p": 5, "O 2p": 4, "H 1s": 1, "the rest": 2}, "other_spins_edge_below_the_valence_band_top_eV": 0.45, "other_spins_edge_above_the_conduction_band_bottom_eV": 1.47, "top_and_bottom_have_opposite_spins": false}, "ground_state": {"method": "r²SCAN+rVV10", "program": "our DFT code", "energy_above_hull_meV_per_atom": 206, "magnetic_order": "ferromagnetic", "kind_of_order_is_decided_in_this_method": false}, "notes_on_the_results": {"notes": ["What a shell has below the lowest energy that is counted, as in the 2s bands of N, O and F, is left out, so its count can be short. That limit may run through a band here, so the marks and centres of C 2p, N 2p and H 1s may depend on it.", "The remaining notes are on the crystal's structure and ground state.", "The magnetic order is undecided, since the lowest states are too close to rank with confidence."]}, "run_times": {"this_property": ["Our DFT code, r²SCAN+rVV10 single point with density of states (44 atoms, 4×4×4 k-mesh, 648-point k-mesh for the density of states, spin-polarised): 3.9 min on 16 vCPUs (AMD EPYC)."]}}